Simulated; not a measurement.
{"formula": "TiNbPdCu", "space_group": "P4mm", "property": "optical response and colour of a metal", "method": {"name": "r²SCAN", "program": "dft", "known_error": "In our tests on 21 metals, its reflectance near 633 nm missed the measured one by 4 percentage points in the median, but by 19 to 28 in copper, TiN and AuAl₂, and in an earlier test by 38 in VN."}, "notes": ["The spectrum is that of independent particles, without local fields or spin–orbit coupling. The free electrons' damping isn't calculated, but taken as 0.1 eV. The transitions between bands are smeared by 0.1 eV, and their lifetimes, which would smooth peaks and dips, are left out.", "A reflectance is a flat surface's at normal incidence, and the colour is that of its mirror reflection in daylight. They and ε are means over polarisations. The film is free-standing and has that mean ε, and the sunlight is AM1.5G. The sphere is far smaller than the wavelength, and a value for a range is a mean over photon energy.", "r²SCAN puts the filled d bands of Cu too high, so any transitions from them begin too low, in a true metal by some tenths of an eV.", "The lowest plasmon is taken as the first energy at which ε₁ rises through zero with an ε₂ under 2, or under 5 if that zero is sharp. The strongest peak of energy loss can lie far higher. Over 8 eV ε₁ often grazes zero, so the plasmon can be many eV wide, and another zero could have counted. Its energy hasn't been tested against measurement."], "structure": {"cell": {"a": 3.164, "c": 6.103}, "sites": [["Ti", "1a", 0, 0, 0], ["Nb", "1b", 0.5, 0.5, 0.2935], ["Pd", "1b", 0.5, 0.5, 0.7676], ["Cu", "1a", 0, 0, 0.5317]], "relaxed_in": "r²SCAN", "starting_structure": "a calculated one from the Alexandria database"}, "values": {"unscreened_plasma_energy_of_free_electrons_eV": 4.22, "least_unscreened_plasma_energy_over_polarisations_eV": 3.59, "polarisation_of_plasmon_and_onset": "across c", "lowest_plasmon_eV": 11.88, "interband_onset_eV": null, "reflectance_percent": {"450 nm": 56, "550 nm": 58, "633 nm": 60, "650 nm": 61}, "permittivity_at_633_nm": {"ε1": -0.53, "ε2": 30}, "interband_ε2": {"0.5 eV": 29, "0.75 eV": 28, "1 eV": 28, "1.25 eV": 33, "1.5 eV": 41, "2 eV": 29, "3 eV": 16, "5 eV": 9.9}, "plasmonic_quality_−ε1/ε2_at_633_nm": 0.02, "colour_CIELAB": {"L*": 81, "a*": 0, "b*": 3, "C*": 3}, "sunlight_absorbed_by_an_opaque_piece_percent": 41, "daylight_through_a_10_nm_film_percent": 17, "width_of_hyperbolic_range_eV": 0.0, "absorption_of_a_small_sphere_in_water_um2_per_um3": {"400 to 700 nm": 12, "700 to 1350 nm": 3.3}, "mean_interband_ε2_from_800_to_2500_nm": 31}, "ground_state": {"method": "r²SCAN", "program": "dft", "energy_above_hull_meV_per_atom": 87, "magnetic_order": "none"}, "notes_on_the_results": {"notes": ["The free electrons' plasma energy is 4.22 eV (4.5 across c and 3.6 along c). The plasmon is given for light polarised across c, where the crystal conducts best. That polarisation's ε₁ first rises through zero at 0.74 eV, but with an ε₂ of 33 that is too damped to count as a plasmon. The lowest zero that is sharp, or has little loss, is the plasmon at 11.88 eV.", "Up to 8 eV, the mean ε₂ of the transitions between bands has a local peak of 41 at 1.5 eV. For light polarised across c, the ε₂ of the transitions between bands is already over 1 at 0.3 eV, the lowest energy that is looked at, so no onset is given. A clear window, in which it stays under 1 just above the plasmon, is looked for only where the plasmon lies under 5 eV.", "At 633 nm, by axis, ε is −2.4 + 29i across c and 3.1 + 31i along c.", "The absorption of a small sphere of it in water has no strong, clear peak between 0.5 and 5 eV, but rises to 54 μm² per μm³ by 5 eV. The sphere's plasmon needs ε₁ near −3.5 and a small ε₂.", "From 1.60 eV to 2.78 eV, ε₁ is negative for one polarisation and positive for another, and that is the widest of several such stretches. But to count as hyperbolic it has to be larger in size than ε₂ in both, and no such range is 0.05 eV wide. Within that stretch it comes nearest at 1.72 eV, where ε is −5.7 + 35i across c and 14 + 33i along c."]}, "run_times": {"this_property": ["r²SCAN single point with independent-particle optics (4 atoms, 968 k-points, 484-point k-mesh for the optics, 67 bands, k·p interpolation between the k-points): 48 s on 4 vCPUs (AMD EPYC)."]}}